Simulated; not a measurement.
{"formula": "Cu2MnSnS4", "space_group": "I-42m", "property": "electric field gradients and quadrupole couplings", "method": {"name": "r²SCAN", "program": "dft", "known_error": "In our tests on 74 crystals, none a known magnet or with a U, 83 quadrupole couplings lay typically 10% from the measured ones, but small ones can be far off, and in four salts with nearly degenerate d orbitals Fe's Mössbauer splittings were mostly 1.6 to 3 times too large."}, "notes": ["The gradients are for atoms at rest. Vzz is the tensor's principal value of largest size. A coupling is the size of eQVzz/h, for the isotope's tabulated quadrupole moment Q (Stone, IAEA, INDC(NDS)-0833, 2021).", "Spin–orbit coupling is left out, which can move the gradients at and beside Sn. In our tests it moved some heavy elements' by next to nothing, and Bi's in Bi₂Se₃ by over half.", "The gradients are those of the magnetic state, whose order, uneven filling of the orbitals or slight distortion can give a site a gradient or an asymmetry that the structure's symmetry forbids. Where it makes a site's atoms differ, the largest is given. An NQR line leaves out the hyperfine field of that order, which would split it.", "The remaining notes are on the crystal's structure and ground state.", "r²SCAN can choose the wrong magnetic order, or give one to a crystal that really has none."], "caution": "Some of these results are doubtful; see the notes after them.", "structure": {"cell": {"a": 5.484, "c": 10.808}, "sites": [["Cu", "4d", 0, 0.5, 0.25], ["Mn", "2a", 0, 0, 0], ["Sn", "2b", 0, 0, 0.5], ["S", "8i", 0.2481, 0.2481, 0.1349]], "relaxed_in": "r²SCAN", "starting_structure": "a calculated one from the Materials Project"}, "values": {"sites": {"Cu": {"Vzz_1e21_V_per_m2": -0.71, "asymmetry": 0.03, "Vzz_axis": "along c", "isotope": "63Cu", "quadrupole_coupling_size_MHz": 3.79, "highest_NQR_line_MHz": 1.89}, "Mn": {"Vzz_1e21_V_per_m2": 0.88, "asymmetry": 0.02, "isotope": "55Mn", "quadrupole_coupling_size_MHz": 7.03, "highest_NQR_line_MHz": 2.11}, "Sn": {"Vzz_1e21_V_per_m2": 0.085, "asymmetry": 0.82}, "S": {"Vzz_1e21_V_per_m2": 11.3, "asymmetry": 0.04, "isotope": "33S", "quadrupole_coupling_size_MHz": 18.9, "highest_NQR_line_MHz": 9.47}}}, "ground_state": {"method": "r²SCAN", "program": "dft", "energy_above_hull_meV_per_atom": 7, "magnetic_order": "antiferromagnetic"}, "notes_on_the_results": {"notes": ["By Löwdin's projections, Cu's d orbitals hold 9.80 electrons, and dxy + dx²−y² − (dxz + dyz)/2 − dz² is −0.03, with z along the axis of Vzz. These counts move charge from anions to cations, so they compare only between sites with like neighbours, and to about 0.03 electron. A positive imbalance makes Vzz more positive, but uneven p orbitals, which aren't counted, often outweigh it.", "Where the asymmetry is near 1, Vzz's sign and axis say little.", "The remaining notes are on the crystal's structure and ground state.", "Without a U, the gap in r²SCAN of a compound with moments on an open d shell can be several times too narrow."]}, "run_times": {"this_property": ["r²SCAN single point with electric field gradients (16 atoms, 128 k-points, spin-polarised): 70 s on 16 vCPUs (AMD EPYC).", "r²SCAN single point (16 atoms, 128 k-points, spin-polarised): 1.9 min on 16 vCPUs (AMD EPYC).", "Together these used 48 vCPU-minutes."]}}